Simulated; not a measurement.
{"formula": "Sb16S3", "space_group": "R-3m", "property": "Mössbauer parameters", "of": {"nucleus": "121Sb"}, "method": {"name": "r²SCAN+rVV10", "program": "dft", "known_error": "In our tests its isomer shifts missed 16 measured ones by 0.5 mm/s on average, and its quadrupole couplings missed 83 measured ones of various elements, three of them Sb's, by 10% in the median."}, "notes": ["The parameters are for atoms at rest. Velocities are for the γ ray of 37.13 keV. The coupling is eQVzz, for the ground level's tabulated quadrupole moment Q of −543 mb (Stone, IAEA, INDC(NDS)-0833, 2021). A site's number counts its element's sites in the structure's order.", "The isomer shift is against InSb, from the density at the nucleus by a straight line that is fitted to the measured shifts of 16 sites. In our tests that line put InSb itself at +0.47 mm/s, and not at zero. How well it ranks similar crystals hasn't been tested.", "Spin–orbit coupling is left out, which can move the gradients at and beside Sb. In our tests it moved some heavy elements' by next to nothing, and Bi's in Bi₂Se₃ by over half."], "values": {"sites": {"Sb1": {"isomer_shift_mm_per_s": -3.58, "quadrupole_coupling_mm_per_s": 1.97, "Vzz_1e21_V_per_m2": -4.48, "asymmetry": 0, "Vzz_axis": "along c"}, "Sb2": {"isomer_shift_mm_per_s": -2.4, "quadrupole_coupling_mm_per_s": 1.94, "Vzz_1e21_V_per_m2": -4.42, "asymmetry": 0, "Vzz_axis": "along c"}, "Sb3": {"isomer_shift_mm_per_s": -2.59, "quadrupole_coupling_mm_per_s": 1.94, "Vzz_1e21_V_per_m2": -4.42, "asymmetry": 0, "Vzz_axis": "along c"}, "Sb4": {"isomer_shift_mm_per_s": -2.68, "quadrupole_coupling_mm_per_s": 1.94, "Vzz_1e21_V_per_m2": -4.43, "asymmetry": 0, "Vzz_axis": "along c"}, "Sb5": {"isomer_shift_mm_per_s": -2.13, "quadrupole_coupling_mm_per_s": 1.72, "Vzz_1e21_V_per_m2": -3.91, "asymmetry": 0, "Vzz_axis": "along c"}, "Sb6": {"isomer_shift_mm_per_s": -7.56, "quadrupole_coupling_mm_per_s": 3.92, "Vzz_1e21_V_per_m2": -8.93, "asymmetry": 0, "Vzz_axis": "along c"}, "Sb7": {"isomer_shift_mm_per_s": -2.81, "quadrupole_coupling_mm_per_s": 2.09, "Vzz_1e21_V_per_m2": -4.77, "asymmetry": 0, "Vzz_axis": "along c"}, "Sb8": {"isomer_shift_mm_per_s": -2.5, "quadrupole_coupling_mm_per_s": 1.91, "Vzz_1e21_V_per_m2": -4.35, "asymmetry": 0, "Vzz_axis": "along c"}}, "mean_isomer_shift_mm_per_s": -3.28}, "structure": {"cell": {"a": 4.232, "c": 106.214}, "sites": [["Sb", "6c", 0, 0, 0.0484], ["Sb", "6c", 0, 0, 0.1004], ["Sb", "6c", 0, 0, 0.1594], ["Sb", "6c", 0, 0, 0.2107], ["Sb", "6c", 0, 0, 0.2703], ["Sb", "6c", 0, 0, 0.3183], ["Sb", "6c", 0, 0, 0.4191], ["Sb", "6c", 0, 0, 0.4706], ["S", "3a", 0, 0, 0], ["S", "6c", 0, 0, 0.3603]], "relaxed_in": "r²SCAN+rVV10", "starting_structure": "a guess, made by putting other elements into another crystal's structure, and relaxing or resizing it with learned potentials"}, "ground_state": {"method": "r²SCAN+rVV10", "program": "dft", "energy_above_hull_meV_per_atom": 41, "magnetic_order": "none"}, "notes_on_the_results": {"notes": ["By Löwdin's projections, Sb1's valence shell holds 1.83 s and 3.04 p electrons, of which the p orbital along the axis of Vzz holds 1.08 electrons, and the two across it 0.98 each on average; Sb6's valence shell holds 1.94 s and 2.39 p electrons, of which the p orbital along the axis of Vzz holds 0.85 electrons, and the two across it 0.77 each on average; Sb7's valence shell holds 1.79 s and 3.15 p electrons, of which the p orbital along the axis of Vzz holds 1.11 electrons, and the two across it 1.02 each on average. These counts move charge from anions to cations, so they compare only between sites with like neighbours, and to about 0.03 electron. In our tests an imbalance of under 0.2 electron followed the gradient poorly. In a few test crystals an s electron was worth about −19 mm/s of shift, and a p electron +1."]}, "run_times": {"this_property": ["r²SCAN+rVV10 single point with electric field gradients, 2 runs (19 atoms): 21 s (196 k-points) and 27 s (484 k-points) on 16 vCPUs (AMD EPYC).", "r²SCAN+rVV10 single point (19 atoms, 196 k-points): 26 s on 16 vCPUs (AMD EPYC).", "Together these used 20 vCPU-minutes."]}}